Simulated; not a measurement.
{"formula": "Y2NiRh3As4", "space_group": "P-4m2", "property": "relaxed structure and formation energy", "method": {"name": "r²SCAN", "program": "dft", "known_error": "On magnetic metals in our tests, it missed measured formation enthalpies by 0.08 eV per atom and volumes by 2% on average. Its competing phases and elements may have used any of our builds. Put on one zero, their energies agreed within 0.13 meV per atom in nine of ten, but about one magnetic run in fifty ended in another state."}, "notes": ["A learned potential took the relaxation's first steps, and DFT finished it. No distortion of lower symmetry was looked for, except any that an order of spins or orbitals brings, so the crystal may be unstable against one.", "The hull is built from a list of measured and predicted phases of these elements, in the same method. Most of those were relaxed by a learned potential and then loosely by DFT, which in a few left the potential's cell as it was.", "In our tests the cohesive energies of 22 transition metals missed by 0.4 eV per atom on average, and a compound carries its elements' errors in proportion.", "The states at the Fermi level are averaged over about 0.1 eV.", "A label such as Rh1 counts that element's sites, in the structure's order.", "Our list of phases has no other structure of this formula, so none was compared."], "caution": "Some of these results are doubtful; see the notes after them.", "structure": {"cell": {"a": 4.183, "c": 9.939}, "sites": [["Y", "2g", 0, 0.5, 0.2467], ["Ni", "1a", 0, 0, 0], ["Rh", "1b", 0.5, 0.5, 0], ["Rh", "2g", 0, 0.5, 0.6244], ["As", "1c", 0.5, 0.5, 0.5], ["As", "1d", 0, 0, 0.5], ["As", "2g", 0, 0.5, 0.866]], "relaxed_in": "r²SCAN", "before_relaxation": {"source": "a calculated one from the Alexandria database", "space_group": "P-4m2", "cell": {"a": 4.222, "c": 9.994}, "sites": [["Y", "2g", 0, 0.5, 0.2444], ["Ni", "1a", 0, 0, 0], ["Rh", "1b", 0.5, 0.5, 0], ["Rh", "2g", 0, 0.5, 0.6278], ["As", "1c", 0.5, 0.5, 0.5], ["As", "1d", 0, 0, 0.5], ["As", "2g", 0, 0.5, 0.8694]]}}, "values": {"formation_energy_eV_per_atom": -0.89, "energy_above_hull_meV_per_atom": 122, "cohesive_energy_eV_per_atom": 4.96, "band_gap_eV": 0.0, "states_at_fermi_level_per_eV_per_atom": 0.58, "unenhanced_sommerfeld_coefficient_mJ_per_K2_per_mol_of_atoms": 1.37, "density_g_per_cm3": 8.07, "volume_Å3_per_atom": 17.39, "magnetic_order": "antiferromagnetic", "kind_of_order_is_decided_in_this_method": false, "net_moment_μB_per_formula_unit": 0.0, "dimensions_of_bonding": 3, "is_polar": false, "nearest_neighbours_Å": {"Rh–As": 2.4, "Ni–As": 2.48, "Y–As": 3.16}, "neighbours": {"Y": "8 As (4 at 3.16 and 4 at 3.27 Å), 6 Rh at 3.22 Å and 2 Ni at 3.22 Å [1 more As at 3.78 Å]", "Ni": "4 As at 2.48 Å, 4 Rh at 2.96 Å and 4 Y at 3.22 Å [NiAs₄ tetrahedron, angles 107 to 115°]", "Rh1": "4 As at 2.48 Å, 4 Ni at 2.96 Å and 4 Y at 3.22 Å [RhAs₄ tetrahedron, angles 107 to 115°]", "Rh2": "5 As (1 at 2.40 and 4 at 2.43 Å) and 4 Y at 3.22 Å [distorted RhAs₅ square pyramid]", "As1 and As2": "4 Rh at 2.43 Å and 4 Y at 3.27 Å", "As3": "3 Rh (1 at 2.40 and 2 at 2.48 Å), 2 Ni at 2.48 Å and 4 Y at 3.16 Å"}, "shortest_distances_of_other_pairs_Å": {"Rh–Rh": 3.86}, "lowest_mixture_of_other_formulas": [{"formula": "YAs", "space_group": "Fm-3m", "share_of_atoms": 0.4, "formation_energy_eV_per_atom": -1.816, "structure_is_from": "the Materials Project"}, {"formula": "NiRhAs", "space_group": "P4/nmm", "share_of_atoms": 0.3, "formation_energy_eV_per_atom": -0.427, "structure_is_from": "the Materials Project"}, {"formula": "Rh2As", "space_group": "Fm-3m", "share_of_atoms": 0.3, "formation_energy_eV_per_atom": -0.525, "structure_is_from": "the Materials Project"}], "energy_above_that_mixture_meV_per_atom": 122}, "notes_on_the_results": {"notes": ["Through its 8 As, Y shares faces with 4 Y and 5 Rh, edges with 4 Y, 2 Ni and 2 Rh, and corners with 4 Y, 4 Ni and 8 Rh. Through its 4 As, Ni shares edges with 4 Y and 4 Rh, and corners with 8 Y, 4 Ni (Ni–As–Ni 115°) and 4 Rh. Through its 4 As, Rh1 shares edges with 4 Y and 4 Ni, and corners with 8 Y and 8 Rh (Rh–As–Rh 115 to 122°). Through its 5 As, Rh2 shares faces with 5 Y, edges with 4 Rh, and corners with 4 Y, 2 Ni and 6 Rh (Rh–As–Rh 119 to 122°).", "The formation energy is relative to hcp Y (ferromagnetic in r²SCAN, unlike the real metal; the moments lower that metal by about 40 meV per Y atom), ferromagnetic fcc Ni, fcc Rh and black As (not its usual form).", "The magnetic order is undecided, since the lowest states are too close to rank with confidence. DFT often gives a metal weak moments that the real one lacks, so this one's may not be real."]}, "run_times": {"relaxation_and_ground_state": ["The learned potential PET-OMat, first guess at the structure, which DFT may not use (10 atoms): 11 s on 4 vCPUs (AMD EPYC).", "r²SCAN single point, 12 runs: from 17 s (10 atoms, 196 k-points, light settings) to 90 s (20 atoms, 98 k-points, spin-polarised, light settings) on 4 vCPUs (Intel Xeon), summing to 8.6 min.", "r²SCAN single point, 4 runs (spin-polarised): from 40 s (10 atoms, 576 k-points) to 1.9 min (40 atoms, 50 k-points, light settings) on 16 vCPUs (Intel Xeon), summing to 5.2 min.", "r²SCAN relaxation, 2 runs (10 atoms, 256 k-points, 5 steps): 29 s and 42 s (spin-polarised) on 16 vCPUs (Intel Xeon).", "r²SCAN single point, 3 runs (20 atoms, spin-polarised, light settings): from 1.7 min (100 k-points) to 2.6 min (128 k-points) on 16 vCPUs (Intel Xeon), summing to 6.2 min.", "r²SCAN single point with band energies (20 atoms, 288 k-points, bands at 77 k-points, spin-polarised): 40 s on 16 vCPUs (AMD EPYC).", "Together these used 4.1 vCPU-hours."]}}